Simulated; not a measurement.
{"formula": "LaInOSe2", "space_group": "P4/nmm", "property": "band gap", "method": {"name": "HSE06, without phonons or spin–orbit coupling, but for the values that name the coupling", "program": "dft", "known_error": "In our tests on 150 semiconductors to which it gave 1 to 4 eV, HSE06 missed the measured gap by 0.3 eV on average, and was up to about 1 eV too narrow in ionic ones."}, "notes": ["HSE06's band edges were sought on its k-mesh, at points where the ground state's bands lie at or near their edges, and where its own levels pointed to a narrower gap. So a place that symmetry doesn't fix is usually taken from those bands, and is only rough.", "The change that spin–orbit coupling makes to the gap is from HSE06 made self-consistent with it.", "In our tests on 16 gaps under 4 eV, HSE06 with the coupling was 0.2 eV narrower than measured on average, and it can be 1 eV narrower in an ionic crystal.", "Coordinates of k are in the reciprocal axes of the conventional cell."], "structure": {"origin_choice": 2, "cell": {"a": 4.134, "c": 13.49}, "sites": [["La", "2c", 0.25, 0.25, 0.0901], ["In", "2c", 0.25, 0.25, 0.6085], ["O", "2a", 0.75, 0.25, 0], ["Se", "2c", 0.25, 0.25, 0.4129], ["Se", "2c", 0.25, 0.25, 0.7944]], "relaxed_in": "r²SCAN", "starting_structure": "a calculated one, made by putting other elements into a structure from the Materials Project or the Crystallography Open Database and relaxing it with the learned potential PET-OMat"}, "values": {"band_gap_eV": 1.73, "gap_type": "indirect, but nearly direct", "valence_top_at": "Γ", "conduction_bottom_at": "Z", "least_direct_gap_eV": 1.75, "least_direct_gap_at": "near k = (0, 0, 0.19)", "band_gap_with_spin_orbit_eV": 1.58, "least_direct_gap_with_spin_orbit_eV": 1.6}, "ground_state": {"method": "r²SCAN", "program": "dft", "energy_above_hull_meV_per_atom": 0, "band_gap_eV": 1.18, "magnetic_order": "none"}, "notes_on_the_results": {"notes": ["At their nearest, the two edges' k-points lie 0.23 Å⁻¹ apart."]}, "run_times": {"this_property": ["HSE06 single point with band energies, 2 runs (10 atoms, bands at 4 k-points): 17 s (50 k-points) and 28 s (98 k-points) on 16 vCPUs (AMD EPYC).", "r²SCAN+SOC single point with band energies (10 atoms, 32 k-points, with a search for the band edges over many further k-points): 9 s on 16 vCPUs (AMD EPYC).", "HSE06+SOC single point with band energies (10 atoms, 50 k-points, bands at 2 k-points): 84 s on 32 vCPUs (AMD EPYC).", "Together these used 59 vCPU-minutes."]}}